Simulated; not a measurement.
{"formula": "GaNbO4", "space_group": "C2/m", "property": "relaxed structure and formation energy", "method": {"name": "r²SCAN", "program": "dft", "known_error": "On oxides and halides in our tests, it missed measured formation enthalpies by 0.07 eV per atom and volumes by 1% on average. Its competing phases and elements may have used one too. Put on one zero, their energies agreed within 0.13 meV per atom in nine of ten, but about one magnetic run in fifty ended in another state."}, "notes": ["A learned potential took the relaxation's first steps, and DFT finished it. No distortion of lower symmetry was looked for, except any that an order of spins or orbitals brings, so the crystal may be unstable against one.", "The hull is built from a list of measured and predicted phases of these elements, in the same method. Most of those were relaxed by a learned potential and then loosely by DFT, which in a few left the potential's cell as it was.", "In our tests the cohesive energies of 22 transition metals missed by 0.4 eV per atom on average, and a compound carries its elements' errors in proportion.", "A label such as O1 counts that element's sites, in the structure's order.", "The formation energy is relative to α-Ga, bcc Nb and O₂ molecules.", "In a wide-gap oxide of Ti, V, Nb, Ta, Mo or W, the gap in r²SCAN is typically 0 to 15% below the measured edge of absorption, by our tests."], "structure": {"cell": {"a": 12.491, "b": 3.795, "c": 6.622, "beta": 107.9}, "sites": [["Ga", "4i", 0.1976, 0, 0.316], ["Nb", "4i", 0.1035, 0, 0.7323], ["O", "4i", 0.0543, 0, 0.3649], ["O", "4i", 0.1379, 0, 0.0162], ["O", "4i", 0.259, 0, 0.6454], ["O", "4i", 0.3622, 0, 0.2979]], "relaxed_in": "r²SCAN", "before_relaxation": {"source": "a calculated one from the Materials Project", "space_group": "C2/m", "cell": {"a": 12.55, "b": 3.822, "c": 6.662, "beta": 107.89}, "sites": [["Ga", "4i", 0.1982, 0, 0.3176], ["Nb", "4i", 0.1038, 0, 0.733], ["O", "4i", 0.0551, 0, 0.3659], ["O", "4i", 0.1376, 0, 0.0185], ["O", "4i", 0.2593, 0, 0.6446], ["O", "4i", 0.3605, 0, 0.2977]]}}, "values": {"formation_energy_eV_per_atom": -2.566, "energy_above_hull_meV_per_atom": 0, "cohesive_energy_eV_per_atom": 6.0, "band_gap_eV": 4.05, "gap_is_direct": false, "least_direct_gap_eV": 4.3, "density_g_per_cm3": 5.04, "volume_Å3_per_atom": 12.44, "magnetic_order": "none", "dimensions_of_bonding": 3, "is_polar": false, "nearest_neighbours_Å": {"Nb–O": 1.8, "Ga–O": 1.89}, "neighbours": {"Ga": "6 O at 1.89 to 2.10 Å [GaO₆ octahedron, uneven bonds, angles 77 to 102°]", "Nb": "6 O at 1.80 to 2.32 Å [NbO₆ octahedron, uneven bonds, angles 72 to 109°]", "O1": "2 Nb at 1.88 and 2.32 Å and 1 Ga at 1.91 Å", "O2": "1 Nb at 1.80 Å and 1 Ga at 1.89 Å (Nb–O–Ga 171°)", "O3": "3 Ga (2 at 1.97 and 1 at 2.08 Å) and 1 Nb at 2.19 Å", "O4": "2 Nb at 1.97 Å and 1 Ga at 2.10 Å"}, "shortest_distances_of_other_pairs_Å": {"Ga–Ga": 3.05, "Ga–Nb": 3.22, "Nb–Nb": 3.36}, "lowest_mixture_of_other_formulas": [{"formula": "Nb2O5", "space_group": "C2/c", "share_of_atoms": 0.583, "formation_energy_eV_per_atom": -2.889, "structure_is_from": "the Materials Project"}, {"formula": "Ga2O3", "space_group": "C2/m", "share_of_atoms": 0.417, "formation_energy_eV_per_atom": -2.087, "structure_is_from": "the Materials Project"}], "energy_above_that_mixture_meV_per_atom": -11}, "measured": ["Measured at an unlisted temperature, in space group C2: a = 12.660 Å, b = 3.792 Å, c = 6.615 Å and β = 107.90° (Morosin and Rosenzweig, Acta Crystallographica 18, 874, 1965; COD 2310640). The relaxed volume is 1.1% smaller. The relaxed crystal is more symmetric than the measured one: its cell's shape differs by strains of up to 1.0%, and its atoms are displaced by up to 0.10 Å.", "Measured on NbGaO4 (C2): volume 12.59 Å³/atom (diffraction)."], "notes_on_the_results": {"notes": ["Through its 6 O, Ga shares edges with 2 Ga and 3 Nb, and corners with 2 Ga (Ga–O–Ga 149°) and 2 Nb. Through its 6 O, Nb shares edges with 3 Ga and 1 Nb, and corners with 2 Ga and 2 Nb (Nb–O–Nb 149°).", "Another structure of this formula, one built by analogy with a form of InNbO₄, in space group P2/c, is level with the crystal, and its volume is about 15% smaller.", "The relaxed crystal is itself among the listed phases, one from the Materials Project, and the Materials Project or the COD lists a sample in its space group.", "No moments survive from a start with parallel spins.", "The band gap is indirect, from a point near k = (0, 0.53, 0) to a point near k = (0.52, 0, 0.24). The least direct gap lies at a point near k = (0.95, 0.39, −0.45). Here k is in the reciprocal axes of the conventional cell."]}, "run_times": {"relaxation_and_ground_state": ["The learned potential PET-MAD, first guess at the structure, which DFT may not use (12 atoms): 9 s on 4 vCPUs (Intel Xeon).", "r²SCAN single point, 2 runs (12 atoms): 9 s (72 k-points, spin-polarised) and 16 s (270 k-points) on 4 vCPUs (AMD EPYC).", "r²SCAN relaxation (12 atoms, 72 k-points, 6 steps): 14 s on 4 vCPUs (AMD EPYC).", "r²SCAN single point with band energies (12 atoms, 72 k-points, bands at 139 k-points): 4 s on 16 vCPUs (AMD EPYC).", "r²SCAN single point with band energies, 2 runs (12 atoms, 72 k-points): 7 s (bands at 40 k-points) and 9 s (bands at 15 k-points) on 4 vCPUs (AMD EPYC).", "Together these used 5.3 vCPU-minutes."]}}